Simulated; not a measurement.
{"formula": "UNi4Zn", "space_group": "F-43m", "property": "Bader charges", "method": {"name": "r²SCAN, with Bader's analysis of the density", "program": "our DFT code", "known_error": "In our tests on over 100 crystals, our DFT code's and VASP's mean charges of an element differed by 0.01 e in the median, and by about 0.3 e at most, in perchlorates, where our DFT code's match a calculation with all the electrons."}, "notes": ["A Bader charge is not an oxidation state: in a salt it's usually smaller, and in an alloy it also counts how the atoms share the space.", "Our own script averages the atoms' charges, and gives any maximum of the density on a bond between two like atoms of a non-metal or metalloid to those atoms.", "Electrons between the atoms, as in an electride, count as an atom's unless the density has a maximum there.", "The values leave out spin–orbit coupling.", "The remaining notes are on the crystal's structure and ground state.", "A partly filled 5f shell has several states in r²SCAN, and a calculation can end in one that is up to 0.1 eV per atom above the lowest, with another gap and another ranking of the magnetic orders. In our tests, r²SCAN's volumes for metals with moments on uranium ran from 4% too small to 7% too large.", "DFT can miss strong correlation in the 5f bands of uranium, so the real states at the Fermi level may be quite different.", "r²SCAN can give a metal moments that are too large, or that the real one lacks, and can choose the wrong order."], "caution": "The crystal's structure or ground state is in some doubt; see the notes after the results.", "structure": {"cell": {"a": 6.833}, "sites": [["U", "4a", 0, 0, 0], ["Ni", "16e", 0.6238, 0.6238, 0.6238], ["Zn", "4c", 0.25, 0.25, 0.25]], "relaxed_in": "r²SCAN", "starting_structure": "a calculated one from the Materials Project"}, "values": {"mean_charges_e": {"U": 1.34, "Ni": -0.37, "Zn": 0.13}, "mean_basin_volumes_Å3": {"U": 18.3, "Ni": 12.1, "Zn": 13.0}}, "ground_state": {"method": "r²SCAN", "program": "our DFT code", "energy_above_hull_meV_per_atom": 0, "magnetic_order": "antiferromagnetic"}, "notes_on_the_results": {"notes": ["The remaining notes are on the crystal's structure and ground state.", "The ground state's moments on uranium are the spins alone, without the orbital moments that spin–orbit coupling brings. The real moments on uranium, and their order, may be quite different, and in many such metals they vanish.", "In its magnetic order, a distortion strains the crystal by up to 0.4% and shifts atoms by up to 0.02 Å, which is averaged out in the structure that is given."]}, "run_times": {"this_property": ["Our DFT code, r²SCAN single point with Bader charges (12 atoms, 500 k-points, spin-polarised): 70 s on 16 vCPUs (AMD EPYC)."]}}